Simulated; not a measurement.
{"formula": "YPd2Ge2", "space_group": "I4/mmm", "property": "pair of antisites", "of": {"defect": "Ge and Pd on each other's sites", "charge": 0}, "method": {"name": "r²SCAN supercell, relaxed in a fixed cell", "program": "dft", "known_error": "It wasn't checked against measurement; in our tests larger cells changed it by up to 0.52 eV, and may change it by more where the two atoms aren't neighbours or leave their sites."}, "notes": ["Two nearby atoms of unlike elements, from among Ge, Pd and Y, were exchanged in a supercell of 50 atoms that repeats every 9.5 Å, and all atoms were relaxed in the fixed cell."], "caution": "The crystal's structure or ground state is in some doubt; see the notes after the results.", "values": {"energy_to_exchange_two_nearby_atoms_eV": 1.6}, "structure": {"cell": {"a": 4.233, "c": 10.152}, "sites": [["Y", "2a", 0, 0, 0], ["Pd", "4d", 0, 0.5, 0.25], ["Ge", "4e", 0, 0, 0.3806]], "relaxed_in": "r²SCAN", "starting_structure": "a calculated one from the Open Quantum Materials Database"}, "ground_state": {"method": "r²SCAN", "program": "dft", "energy_above_hull_meV_per_atom": 0, "magnetic_order": "none"}, "notes_on_the_results": {"notes": ["The cheapest pair is Ge–Pd (2.50 Å), whose exchange takes 1.60 eV.", "The mean distance to the atoms that were nearest to each site goes from 2.48 to 2.59 Å with Pd on Ge's site (2 Ge and 3 Pd, which end at 2.35 to 2.74 Å) and from 2.50 to 2.54 Å with Ge on Pd's site (1 Pd and 3 Ge, which end at 2.42 to 2.60 Å).", "A learned potential (PET-OMat) gave DFT its first guess, and found no other low minimum by pushing the atoms around this pair, leaving aside any in which it goes back. Further pairs were relaxed only with that potential, which puts Ge–Y (3.23 Å) and Pd–Y (3.30 Å) higher, though it can misrank them.", "The remaining notes are on the crystal's structure and ground state.", "Learned potentials relaxed some other structures of this formula and put them higher, and DFT didn't calculate them, so one may still be lower."]}, "run_times": {"this_property": ["The learned potential PET-OMat, relaxations of a supercell with an antisite pair (50 atoms, 3 defect positions): 31 s on 16 vCPUs (Intel Xeon).", "r²SCAN relaxation in a fixed cell, 2 runs (50 atoms, 18 k-points): 38 s (4 steps) and 69 s (6 steps) on 16 vCPUs (AMD EPYC).", "r²SCAN single point, 4 runs: from 27 s (5 atoms, 1,750 k-points) to 4.7 min (50 atoms, 175 k-points) on 16 vCPUs (AMD EPYC), summing to 7.8 min.", "r²SCAN single point (5 atoms, 180 k-points): 13 s on 4 vCPUs (AMD EPYC).", "Together these used 2.7 vCPU-hours.", "Its runs, timed or not, include those on the perfect crystal."]}}